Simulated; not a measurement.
{"formula": "As2SeS2", "space_group": "P2_1/c", "property": "point defect", "of": {"defect": "Sn on As's site", "site": ["As", "4e", 0.288, 0.673, 0.9832]}, "method": {"name": "r²SCAN+rVV10 supercell at one k-point, searched from several starting structures in PBEsol, corrected for its size, and set against HSE06's band edges", "program": "VASP 6.6.1, with our DFT code for the band edges and the permittivity, and pydefect 0.10.1 for the correction"}, "notes": ["The remaining notes are on the crystal's structure and ground state.", "The gap in r²SCAN+rVV10 is typically 20 to 30% too narrow, by our tests."], "caution": "Some of these results are doubtful; see the notes after them.", "values": {"host_band_gap_eV": 1.79, "stable_charges": [1, 0, -1], "transition_levels": [{"charges": "+1/0", "above_valence_band_eV": 0.31, "below_conduction_band_eV": 1.48}, {"charges": "0/-1", "above_valence_band_eV": 0.75, "below_conduction_band_eV": 1.04}], "formation_energy_with_fermi_level_at_valence_band_top_eV": {"+1": 0.83, "0": 1.14, "-1": 1.89}, "formation_energy_with_fermi_level_in_mid_gap_eV": 0.99, "growth_for_these_energies": {"favours_the_defect": "most", "chemical_potentials_from_elements_at_0_K_eV": {"Sn": -1.15, "As": -0.12}, "in_equilibrium_with": ["the phases into which the crystal would decompose, in its place", "solid As₂S₃ from the Materials Project", "solid As₄S₄ from the Materials Project", "solid SnS₂ from the Materials Project"]}, "unpaired_electrons": {"+1": 0, "0": 1, "-1": 0}, "capture_of_a_carrier": {"charge_before": 0, "captures": "electron", "zero_phonon_line_eV": 1.04, "relaxation_energy_eV": 0.25, "mean_phonon_energy_meV": 28, "huang_rhys_factor": 8.9, "classical_barrier_to_nonradiative_capture_eV": 0.64, "emission_peak_if_radiative_eV": 0.79, "emission_width_at_300_K_eV": 0.28}}, "structure": {"cell": {"a": 4.483, "b": 9.459, "c": 11.922, "beta": 107.48}, "sites": [["As", "4e", 0.053, 0.1288, 0.2786], ["As", "4e", 0.288, 0.673, 0.9832], ["Se", "4e", 0.1803, 0.0825, 0.6633], ["S", "4e", 0.0603, 0.7044, 0.5987], ["S", "4e", 0.3688, 0.6313, 0.3831]], "relaxed_in": "r²SCAN+rVV10", "starting_structure": "a calculated one from the Materials Project"}, "ground_state": {"method": "r²SCAN+rVV10", "program": "our DFT code", "energy_above_hull_meV_per_atom": 20, "magnetic_order": "none"}, "notes_on_the_results": {"notes": ["Charges from +1 to −1 were calculated, in a supercell of 60 atoms whose images lie 9.5 Å apart. There, at one mean-value k-point, away from Γ, VASP relaxed nine defect structures with PBEsol, and then, with r²SCAN+rVV10, the best at each charge that the defect held. A relaxation stops, often at its first step in the second functional, once it is predicted to gain under 4 meV more in the first or 8 meV in the second, and that gain is counted. One that runs out of steps may have up to 50 meV left. The size correction (after Kumagai and Oba) uses a static permittivity of 7.8 to 15.4 by axis. Of two sites it is on the one that is lowest at a charge of −1, by 0.05 eV in PBEsol. Its other charges were started only there, and on another site its levels may differ.", "Aligned by the mean electrostatic potential, HSE06's valence-band top lies 0.31 eV below r²SCAN+rVV10's, and its conduction-band bottom 0.25 eV above r²SCAN+rVV10's, whose gap is 1.23 eV with the supercell's settings. Unless it is said below, a deep level stays put while those edges move, so its depth changes by that edge's shift.", "At a charge of −1, it has 2 S at 2.54 to 2.57 Å and 1 Se at 2.72 Å, where As had 2 S at 2.26 to 2.29 Å and 1 Se at 2.45 Å, and lies 0.3 Å off the site. At a charge of 0, with one unpaired electron and 43% of the atoms' spin on one Sn and one S, it has 2 S at 2.46 to 2.50 Å and 1 Se at 2.62 Å, where As had 2 S at 2.26 to 2.29 Å and 1 Se at 2.45 Å. At a charge of +1, it has 2 S at 2.40 to 2.50 Å and 2 Se at 2.57 to 3.01 Å, where As had 2 S at 2.26 to 2.29 Å and 1 Se at 2.45 Å.", "These energies put the crystal 12 meV per atom above its competing phases of other formulas, which is within the functional's error, so it is taken as level with them, which narrows the chemical potentials' range or fixes them.", "At a charge of 0 the defect can capture an electron from the conduction-band bottom, which frees 1.04 eV. The atoms then move, by 2.6 amu^½ Å in mass-weighted distance, and give 0.25 eV to phonons, so the emission peaks at 0.79 eV. Of that relaxation, 0.05 eV is the correction for the cell's size, mostly for the ions' polarisation beyond it. The motion and its forces are only those within the cell. By the forces that set off that motion, the phonons' mean energy is 28 meV, and so the Huang–Rhys factor is 8.9. That makes the band 0.19 eV wide at half its height in the cold, and 0.28 eV at 300 K. The two states' parabolas cross 0.64 eV up, which is the classical barrier to capture without light. Any error in HSE06's gap passes into these energies. Stiff modes rule the phonons' mean energy, so the Huang–Rhys factor is a lower bound. In our tests in GaN, this method's emission peaks were 0.15 to 0.9 eV too low.", "The level (+1/0) lies inside r²SCAN's own valence band, and would leave the gap if it moved with that edge to HSE06's. Only the nearest neighbours are listed, so longer bonds may be left out.", "The remaining notes are on the crystal's structure and ground state.", "The crystal's relaxation moved far from the starting structure.", "The crystal lies 20 meV per atom above another structure of this formula, one from our own calculations in space group P2_1/c too but with its atoms arranged differently."], "on_the_method": {"known_error": "Twenty donors' levels were 0.15 eV from measured ones on average, but the seven deeper than 0.1 eV were 0.4 off and the worst 1.4; formation energies were 0.5 eV off for Schottky and Frenkel pairs, nearly all in halides, and a like calculation of neutral oxygen vacancies was 0.8 eV off."}}, "run_times": {"this_property": ["Our DFT code, r²SCAN single point (20 atoms, 20 k-points): 13 s on 4 vCPUs (AMD EPYC).", "Our DFT code, r²SCAN single point (20 atoms, 84 k-points): 14 s on 16 vCPUs (AMD EPYC).", "Our DFT code, r²SCAN single point with band energies, 2 runs (20 atoms, 20 k-points): 9 s (bands at 19 k-points) and 15 s (bands at 63 k-points) on 16 vCPUs (AMD EPYC).", "Our DFT code, HSE06 single point with band energies (20 atoms, 45 k-points, bands at 2 k-points): 3.9 min on 32 vCPUs (AMD EPYC).", "Our DFT code, r²SCAN single point with band energies (20 atoms, 48 k-points, bands at 4 k-points): 9 s on 16 vCPUs (AMD EPYC).", "Our DFT code, r²SCAN DFPT Γ-point phonons, permittivity and Born charges with their ground state (20 atoms, 48 k-points, further k-points of its own for the field's response): 2.5 min on 16 vCPUs (AMD EPYC).", "pydefect, finite-size charge corrections, 17 runs: 2 to 5 s each on 4 vCPUs (AMD EPYC), summing to 51 s.", "Its runs, timed or not, include those on the perfect crystal, and any on an element, but not those behind its hull of competing phases."]}}